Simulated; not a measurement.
{"subject": "A step of wet etching: the Si–H bond of Si(SiH₃)(OH)₂–H, attacked in water by HO₂⁻, as an oxidant, with 3 further water molecules", "context": "The cluster is a free molecule that stands for one site of silicon, with no lattice to hold it. The etchant is met in the SC-1 clean. Clusters and etchants are crossed systematically, so this needn't be a workable etch, and one step's rate isn't a film's etch rate.", "cluster_smiles": "O[Si:1](O)([SiH3])[H:2]", "etchant_smiles": "[O-:3][OH:4]", "numbered_atoms": "1 is the centre, 2 leaves it, and 3 or an atom like it attacks, and parts from 4. Protons on N, O, S and halogens are free to move, so the names are of the starting forms.", "total_charge": -1, "method": {"search": "A learned potential (OrbMol-v2), with a correction for the solvent that we fitted to DFT, searched at random for the complexes, intermediates and saddles, with protons passing directly or by way of the other molecules. It kept only paths on which the named etchant breaks the named bond, though a water may bind the centre too, and which leave the cluster's other bonds whole. So an attack by another of the molecules, on another bond or on a capping group may be faster. Most of that search ran on a quicker network that we taught to copy the potential, which then refined the lowest. All structures are closed shells, so no path by way of radicals, or of the solid's own electrons and holes, was searched.", "structures_and_vibrations": "B3LYP-D4 in PySCF, in a C-PCM continuum of water with SMD's radii (but at least 2 Å for metals), then converged the lowest candidates, followed each saddle downhill to both its ends by relaxations in short steps, and gave the vibrations, by differences of its forces. Its basis is def2-SVP on H to F, and def2-TZVP on heavier atoms without the main groups' f functions, with diffuse functions on N, chalcogens and halogens. Every structure, vibration and energy here is from DFT or beyond. ", "energies": "Final energies are single points by PySCF, in the def2-TZVPD basis with density fitting, in SMD's continuum of water at 25 °C, with SMD18's radii for Br and I and at least 2 Å for each metal. Elements past Kr have def2's scalar-relativistic core potentials, and there is no other relativity, no spin–orbit coupling and no counterpoise correction. The second continuum is C-PCM, with 1.2 times the van der Waals radii (1.32 Å for H, and at least 2.4 Å for metals) and no surface tensions. The values in a vacuum are on the same structures. There most ions with two or more negative charges don't bind their last electrons, which only the basis holds in. CCSD(T) is a composite estimate of its basis limit in a vacuum, with ωB97M-V's solvation energy added: Hartree–Fock in quadruple zeta, MP2's correlation extrapolated from triple and quadruple zeta (both by PySCF), and Psi4's DLPNO-CCSD(T) less its local MP2 in triple zeta, with its normal cut-offs, but for a tight one on pairs and looser ones on triples. The bases are jun-cc-pV(n+d)Z for H, B to F and Al to Cl, cc-pwCVnZ for the d block, and aug-cc-pwCVnZ less its highest diffuse shell for the heavier p block, with core potentials from Cu on. The d block's outer cores and the heavier p block's d shells are correlated, and other cores are frozen. On 14 small reactions of ours, the local approximation was 0.014 eV (0.6% of their mean size) from canonical CCSD(T) on average, and at most 0.04 eV (3%), and bound every complex a little too weakly.", "charges_and_bond_orders": "Charges, Wiberg's bond orders (both in intrinsic atomic orbitals) and frontier levels are ωB97M-V's in SMD. Atoms are numbered by their lines in that point's own structure, and angles are in degrees.", "free_energies": "A free energy adds to each method's energy the zero-point and thermal terms of a rigid rotor and harmonic oscillator, with Grimme's free-rotor entropy for soft modes, at 1 mol/L. Each state is the lowest arrangement that was found for it, with no symmetry number or entropy of conformers, so values are for one bond. Changes of conformer and of hydrogen bonds, the moves of protons away from an intermediate's centre or within the reactants' and products' complexes, and a metal's uptake of water are all taken to be fast.", "barriers_and_rates": "The barrier is the largest rise in free energy along the path, from the separate reactants, their complex, or any intermediate that is reached before that rise's top. B3LYP-D4, with estimated thermal terms, judges which minima off the path are so reached. But where such a minimum seemed deep enough to raise the barrier, and its way in lay within about 30 kJ/mol of that top, ωB97M-V at 25 °C settles it for all methods. Every method's barrier is along the path that is lowest by ωB97M-V, which needn't be its own lowest. Rates are Eyring's, with no tunnelling or recrossing. The continuum is that of pure water at 25 °C at every temperature, which is a rough stand-in for a hot or concentrated bath, and its own entropy is counted in the energy. Bringing molecules together costs a gas's entropy here, so a barrier from the separate reactants probably grows too fast with temperature, by roughly 15 kJ/mol in 100 K, and these rates give no reliable activation energy."}, "known_errors": "These calculations missed their check against measurements, in every method. On 31 measured rates of molecules in water, ωB97M-V's barriers are 13 kJ/mol (17%) off on average, which is over a hundredfold in rate. It orders 49 of 53 clearly different pairs of molecules' rates rightly, but its differences are about as far off as the measured ones are large. Against 19 etch rates of Si, Ge and their compounds, each taken as one site's barrier, it's 27 kJ/mol (30%) off, and orders only 16 of 21 clear pairs rightly, so it doesn't predict selectivities. Its 22 activation energies are 30 kJ/mol (51%) too low on average. No molecule tested an oxidation, fluoride's attack on Si, or any bond of Si or Ge but Si–O, and nothing tested HfO₂, ZrO₂, a low-k film or any III–V compound but AlN. For Si–Si and Si–H bonds, ωB97M-V's barriers are 4 kJ/mol (5%) off on average against five etch rates of silicon, in baths with no oxidant. In our oxidations by peroxides, ωB97M-V is on average 14 kJ/mol (about 12% of the barrier) above CCSD(T) at 100 highest saddles whose O–O is over 1.7 Å, by up to 49, but on average level with it at 292 shorter ones. So a barrier with a long O–O is probably too high, and its choice between two mechanisms with unlike O–O lengths is unreliable. The products' complex is the lowest oxidised form that was found, which may lie further steps beyond the last saddle. In our own tests, three new searches in place of the one, with an earlier and less thorough way of following them up, moved 102 barriers by 4 kJ/mol (6%) on average, 13 of them by over 10, and by at most 26. Converging and vibrating the structures again in a triple-zeta basis on every atom moved 21 smaller cases' barriers by 1.2 kJ/mol (1.4%) on average, and by at most 4. The forces leave out the grid's response. Adding it, on a finer grid, moved 34 structures' free energies by 0.3 kJ/mol on average (0.4% of a typical barrier), and by at most 3.", "separate_reactants": {"about": "The zero of every level is the cluster alone at 1 mol/L, and the etchant together with its waters at 1 mol/L, each in the continuum. The etchant's waters are arranged as in a further search, for forms with fewer hydrogen bonds, whose softer vibrations lower the free energy. ", "cluster": {"centre": "Si2", "centre's_charge": 1.24, "centre's_neighbours": [{"atoms": "Si2–H6", "group": "H, which leaves", "length_ang": 1.486, "bond_order": 0.87, "charge": -0.21}, {"atoms": "Si2–O1", "group": "OH", "length_ang": 1.658, "bond_order": 0.75, "charge": -0.92, "hydrogen_bonds_accepted": 0, "angle_from_the_leaving_atom": 109}, {"atoms": "Si2–O3", "group": "OH", "length_ang": 1.658, "bond_order": 0.75, "charge": -0.92, "hydrogen_bonds_accepted": 0, "angle_from_the_leaving_atom": 109}, {"atoms": "Si2–Si4", "group": "SiH₃", "length_ang": 2.342, "bond_order": 0.96, "charge": 0.35, "angle_from_the_leaving_atom": 115}], "highest_filled_eV": -10.141, "lowest_empty_eV": 0.832}, "etchant_with_its_waters": {"molecules": "HO₂⁻ + 3 H₂O", "highest_filled_eV": -8.871, "imaginary_modes_counted_as_real_per_cm": ["54i"]}}, "mechanism": "oxidation in several steps", "lowest_path_found": [{"point": "the reactants' complex", "molecules": "Si₂H₅O₂⁻ + H₂O₂ + 3 H₂O", "free_energy_at_25_C_kJ_per_mol": {"ωB97M-V": -2.6, "PBE0-D3(BJ)": -8.5, "r²SCAN-D4": -12.2, "LC-ωPBE-D3(BJ)": 0.7, "CCSD(T)": -1.3, "ωB97M-V in C-PCM": -9.1}, "energy_without_thermal_terms_by_ωB97M-V_kJ_per_mol": -76.0, "centre": "Si2", "centre's_charge": 1.23, "centre's_neighbours": [{"atoms": "Si2–H5", "group": "H, which leaves", "length_ang": 1.494, "bond_order": 0.85, "charge": -0.22}, {"atoms": "Si2–O1", "group": "O", "length_ang": 1.61, "bond_order": 0.91, "charge": -1.03, "hydrogen_bonds_accepted": 3, "angle_from_the_leaving_atom": 113}, {"atoms": "Si2–O3", "group": "OH", "length_ang": 1.674, "bond_order": 0.71, "charge": -0.94, "hydrogen_bonds_accepted": 0, "angle_from_the_leaving_atom": 104}, {"atoms": "Si2–Si4", "group": "SiH₃", "length_ang": 2.365, "bond_order": 0.89, "charge": 0.26, "angle_from_the_leaving_atom": 109}]}, {"point": "saddle 1", "what": "Between the two ends of its descents, Si2–O6 forms.", "unstable_mode_per_cm": "88i", "that_mode_mostly_changes": ["Si2–O6"], "free_energy_at_25_C_kJ_per_mol": {"ωB97M-V": 26.9, "PBE0-D3(BJ)": 30.9, "r²SCAN-D4": 20.6, "LC-ωPBE-D3(BJ)": 37.2, "CCSD(T)": 33.2, "ωB97M-V in C-PCM": 20.3}, "energy_without_thermal_terms_by_ωB97M-V_kJ_per_mol": -56.4, "centre": "Si2", "centre's_charge": 1.23, "centre's_neighbours": [{"atoms": "Si2–H5", "group": "H, which leaves", "length_ang": 1.508, "bond_order": 0.81, "charge": -0.26}, {"atoms": "Si2–O1", "group": "OH", "length_ang": 1.666, "bond_order": 0.74, "charge": -0.93, "hydrogen_bonds_accepted": 0, "angle_from_the_leaving_atom": 96}, {"atoms": "Si2–O3", "group": "OH", "length_ang": 1.676, "bond_order": 0.73, "charge": -0.93, "hydrogen_bonds_accepted": 0, "angle_from_the_leaving_atom": 96}, {"atoms": "Si2–Si4", "group": "SiH₃", "length_ang": 2.349, "bond_order": 0.9, "charge": 0.28, "angle_from_the_leaving_atom": 104}, {"atoms": "Si2–O6", "group": "O(O)", "length_ang": 2.247, "bond_order": 0.22, "charge": -0.53, "hydrogen_bonds_accepted": 2, "angle_from_the_leaving_atom": 177}]}, {"point": "intermediate 1", "what": "an adduct", "molecules": "Si₂H₇O₄⁻ + 3 H₂O", "free_energy_at_25_C_kJ_per_mol": {"ωB97M-V": 8.5, "PBE0-D3(BJ)": 9.4, "r²SCAN-D4": -2.0, "LC-ωPBE-D3(BJ)": 21.5, "CCSD(T)": 11.4, "ωB97M-V in C-PCM": -2.3}, "energy_without_thermal_terms_by_ωB97M-V_kJ_per_mol": -73.6, "centre": "Si2", "centre's_charge": 1.27, "centre's_neighbours": [{"atoms": "Si2–H5", "group": "H, which leaves", "length_ang": 1.544, "bond_order": 0.73, "charge": -0.31}, {"atoms": "Si2–O1", "group": "OH", "length_ang": 1.692, "bond_order": 0.7, "charge": -0.93, "hydrogen_bonds_accepted": 0, "angle_from_the_leaving_atom": 91}, {"atoms": "Si2–O3", "group": "OH", "length_ang": 1.711, "bond_order": 0.65, "charge": -0.89, "hydrogen_bonds_accepted": 1, "angle_from_the_leaving_atom": 94}, {"atoms": "Si2–Si4", "group": "SiH₃", "length_ang": 2.383, "bond_order": 0.83, "charge": 0.25, "angle_from_the_leaving_atom": 89}, {"atoms": "Si2–O6", "group": "O(O)", "length_ang": 1.832, "bond_order": 0.47, "charge": -0.56, "hydrogen_bonds_accepted": 1, "angle_from_the_leaving_atom": 173}]}, {"point": "saddle 2", "what": "Between the two ends of its descents, H5–O6 forms, Si2–H5 breaks, O6–O7 breaks and H11 moves from O1 to O7.", "unstable_mode_per_cm": "626i", "that_mode_mostly_changes": ["H5–O6", "O6–O7"], "free_energy_at_25_C_kJ_per_mol": {"ωB97M-V": 61.4, "PBE0-D3(BJ)": 45.2, "r²SCAN-D4": 11.0, "LC-ωPBE-D3(BJ)": 86.5, "CCSD(T)": 49.0, "ωB97M-V in C-PCM": 50.0}, "energy_without_thermal_terms_by_ωB97M-V_kJ_per_mol": -12.2, "centre": "Si2", "centre's_charge": 1.34, "centre's_neighbours": [{"atoms": "Si2–H5", "group": "H, which leaves", "length_ang": 1.617, "bond_order": 0.53, "charge": -0.21}, {"atoms": "Si2–O1", "group": "OH", "length_ang": 1.715, "bond_order": 0.6, "charge": -0.91, "hydrogen_bonds_accepted": 1, "angle_from_the_leaving_atom": 161}, {"atoms": "Si2–O3", "group": "OH", "length_ang": 1.694, "bond_order": 0.66, "charge": -0.89, "hydrogen_bonds_accepted": 1, "angle_from_the_leaving_atom": 95}, {"atoms": "Si2–Si4", "group": "SiH₃", "length_ang": 2.358, "bond_order": 0.87, "charge": 0.26, "angle_from_the_leaving_atom": 91}, {"atoms": "Si2–O6", "group": "O(O)", "length_ang": 1.705, "bond_order": 0.66, "charge": -0.58, "hydrogen_bonds_accepted": 0, "angle_from_the_leaving_atom": 63}], "other_changing_bonds": [{"atoms": "H5–O6", "length_ang": 1.749, "bond_order": 0.2}, {"atoms": "O6–O7", "length_ang": 1.695, "bond_order": 0.72}]}, {"point": "the products' complex", "molecules": "Si₂H₅O₃⁻ + 4 H₂O", "free_energy_at_25_C_kJ_per_mol": {"ωB97M-V": -446.8, "PBE0-D3(BJ)": -447.1, "r²SCAN-D4": -453.0, "LC-ωPBE-D3(BJ)": -443.2, "CCSD(T)": -456.0, "ωB97M-V in C-PCM": -452.7}, "energy_without_thermal_terms_by_ωB97M-V_kJ_per_mol": -526.2, "centre": "Si2", "centre's_charge": 1.55, "centre's_neighbours": [{"atoms": "Si2–H5", "group": "H(O), which leaves", "length_ang": 3.992, "bond_order": 0, "charge": 0.4}, {"atoms": "Si2–O1", "group": "OH", "length_ang": 1.663, "bond_order": 0.71, "charge": -0.95, "hydrogen_bonds_accepted": 0}, {"atoms": "Si2–O3", "group": "OH", "length_ang": 1.662, "bond_order": 0.72, "charge": -0.95, "hydrogen_bonds_accepted": 0}, {"atoms": "Si2–Si4", "group": "SiH₃", "length_ang": 2.357, "bond_order": 0.84, "charge": 0.2}, {"atoms": "Si2–O7", "group": "O", "length_ang": 1.597, "bond_order": 0.93, "charge": -1.08, "hydrogen_bonds_accepted": 2}], "imaginary_modes_counted_as_real_per_cm": ["14i"]}], "barrier": {"at_25_C_kJ_per_mol": {"ωB97M-V": 63.9, "PBE0-D3(BJ)": 53.7, "r²SCAN-D4": 32.7, "LC-ωPBE-D3(BJ)": 86.5, "CCSD(T)": 50.3, "ωB97M-V in C-PCM": 59.1}, "range_over_the_methods_kJ_per_mol": 53.8, "that_range_as_percent_of_ωB97M-V's_barrier": 84, "by_ωB97M-V_it_runs": "from the reactants' complex to saddle 2", "its_parts_by_ωB97M-V_kJ_per_mol": {"energy_in_a_vacuum": 66.9, "the_continuum": -3.2, "zero_point_energy": -5.7, "thermal_enthalpy": -1.8, "minus_T_times_entropy": 7.7}, "the_same_rise_by_the_structures'_B3LYP-D4_kJ_per_mol": 59.6}, "rates": [{"celsius": 25, "barrier_by_ωB97M-V_kJ_per_mol": 63.9, "log10_of_the_rate_per_second_with_1_mol_per_L_of_etchant": {"ωB97M-V": 1.6, "PBE0-D3(BJ)": 3.4, "r²SCAN-D4": 7.1, "LC-ωPBE-D3(BJ)": -2.4, "CCSD(T)": 4.0, "ωB97M-V in C-PCM": 2.4}, "log10_of_the_dilute_rate_constant_from_the_separate_reactants_by_ωB97M-V_L_per_mol_s": 2.0}, {"celsius": 80, "barrier_by_ωB97M-V_kJ_per_mol": 73.3, "log10_of_the_rate_per_second_with_1_mol_per_L_of_etchant": {"ωB97M-V": 2.0, "PBE0-D3(BJ)": 4.4, "r²SCAN-D4": 7.8, "LC-ωPBE-D3(BJ)": -1.7, "CCSD(T)": 3.9, "ωB97M-V in C-PCM": 3.7}}], "net_reaction": {"about": "That bond's reaction with the neutral reagent, between separate molecules in the continuum with no explicit water, each at 1 mol/L but for water, which is pure. The path's own products may differ from these, as by taking up water. Against eight measured equilibria, ωB97M-V's net reactions are 28 kJ/mol (109%) too favourable for the four in which HF replaces a borate's OH, and 6 (47%) off on average for the rest.", "smiles": "OO + O[SiH](O)[SiH3] >> O + O[Si](O)(O)[SiH3]", "free_energy_at_25_C_kJ_per_mol": {"ωB97M-V": -448.6, "PBE0-D3(BJ)": -442.6, "r²SCAN-D4": -447.5, "LC-ωPBE-D3(BJ)": -448.8, "CCSD(T)": -459.9, "ωB97M-V in C-PCM": -446.1}, "energy_without_thermal_terms_by_ωB97M-V_kJ_per_mol": -467.0}, "starts_in_the_search": 8166, "series": ["Si–H, with OH or SiH₃ on the centre, in which what changes is the number of SiH₃ groups on the centre", "Si(SiH₃)–H, with H or OH on the centre, in which what changes is the number of OH groups on the centre", "Si(SiH₃)(OH)₂–H with each etchant"], "structures_ang": {"the separate cluster": ["O -0.580 -1.739 -0.447", "Si -0.658 -0.163 0.062", "O -0.784 -0.036 1.710", "Si 1.394 0.815 -0.506", "H -1.400 -2.255 -0.507", "H -1.851 0.473 -0.554", "H -1.647 -0.178 2.130", "H 1.439 2.221 -0.027", "H 2.509 0.057 0.121", "H 1.578 0.806 -1.981"], "the reactants' complex": ["O 0.624 -0.207 0.941", "Si 1.272 1.025 0.130", "O 2.053 0.502 -1.255", "Si -0.385 2.583 -0.521", "H 2.341 1.736 0.894", "O 0.602 -2.390 -0.496", "O 0.522 -1.782 -1.805", "O -2.006 -0.370 0.917", "O -2.041 -1.008 -1.726", "O 1.537 -0.986 3.310", "H 0.639 -1.578 0.116", "H 1.592 -0.262 -1.670", "H -1.184 3.086 0.633", "H -1.345 1.982 -1.492", "H 0.213 3.777 -1.187", "H -0.440 -1.504 -1.858", "H -2.270 -1.110 1.484", "H -1.004 -0.316 0.996", "H -2.134 -0.160 -2.187", "H -2.105 -0.777 -0.761", "H 2.303 -1.549 3.128", "H 1.217 -0.693 2.408"], "saddle 1": ["O -1.945 0.620 -0.030", "Si -1.551 -0.928 -0.503", "O -1.458 -2.175 0.613", "Si -0.183 -1.092 -2.406", "H -2.926 -1.285 -1.011", "O 0.452 -0.386 0.361", "O 1.219 -1.571 0.712", "O 1.962 1.597 -0.528", "O 0.177 0.761 2.751", "O -0.246 2.750 0.797", "H -1.260 1.274 0.229", "H -0.554 -2.289 0.964", "H 1.091 -1.827 -2.134", "H 0.204 0.260 -2.898", "H -0.821 -1.794 -3.560", "H 1.575 -1.871 -0.145", "H 1.470 0.783 -0.208", "H 2.746 1.657 0.037", "H -0.651 0.452 3.148", "H 0.249 0.269 1.882", "H -0.117 2.262 1.640", "H 0.567 2.532 0.289"], "intermediate 1": ["O 2.448 1.071 1.482", "Si 1.222 -0.089 1.355", "O -0.368 0.485 1.616", "Si 1.532 -2.369 0.736", "H 1.426 -0.499 2.830", "O 1.055 0.184 -0.449", "O 1.090 1.582 -0.920", "O -2.942 0.875 -1.913", "O -0.982 -0.998 -1.760", "O -1.404 2.315 -0.101", "H 2.552 1.587 0.665", "H -1.195 1.654 0.603", "H 0.532 -3.199 1.477", "H 2.864 -2.801 1.266", "H 1.489 -2.834 -0.682", "H -0.606 0.523 2.554", "H -3.749 0.488 -1.543", "H -2.275 0.140 -1.908", "H -0.216 -0.572 -1.289", "H -0.620 -1.315 -2.601", "H -2.030 1.854 -0.707", "H 0.175 1.914 -0.710"], "saddle 2": ["O -1.078 0.072 0.179", "Si -0.058 -0.470 -1.088", "O 0.843 0.961 -1.199", "Si -1.664 -0.685 -2.802", "H 1.001 -1.365 -1.919", "O 0.602 -1.817 -0.278", "O 0.028 -2.041 1.302", "O -0.982 2.398 1.593", "O 1.758 1.885 1.275", "O 2.045 -0.601 2.574", "H -1.086 -0.604 0.886", "H 1.541 0.942 -1.871", "H -2.802 0.280 -2.732", "H -2.265 -2.052 -2.769", "H -1.051 -0.533 -4.154", "H -0.093 -3.005 1.270", "H -1.069 1.563 1.065", "H -1.413 2.205 2.439", "H 0.873 2.185 1.579", "H 1.562 1.576 0.362", "H 1.952 0.272 2.129", "H 1.356 -1.166 2.159"], "the products' complex": ["O 2.158 -0.648 0.805", "Si 0.937 0.217 0.078", "O 1.664 1.696 -0.134", "Si 0.511 -0.731 -2.037", "H -1.921 -2.385 1.079", "O -1.310 -2.046 1.750", "O -0.421 0.264 0.917", "O -2.106 2.184 0.388", "O -0.175 3.593 -0.917", "O 1.197 -3.114 1.606", "H 1.898 -1.556 1.095", "H 1.064 2.414 -0.452", "H 1.721 -0.844 -2.906", "H -0.488 0.064 -2.810", "H -0.052 -2.109 -1.920", "H -1.014 -1.138 1.408", "H -1.477 1.426 0.632", "H -2.353 2.596 1.230", "H -0.954 3.159 -0.479", "H -0.363 3.550 -1.867", "H 0.244 -2.841 1.654", "H 1.239 -3.752 0.877"]}, "run_times": ["search by a learned potential (OrbMol-v2) plus a model of solvation, 3 runs (11 to 22 atoms): 36 to 1,173 s each on 16 vCPUs (AMD EPYC).", "convergence of saddles, with the descents to their ends, by B3LYP-D4 in C-PCM water, in PySCF, 2 runs (22 atoms): 323 to 466 s each on 8 vCPUs (AMD EPYC).", "relaxation of the lowest candidates by B3LYP-D4 in C-PCM water, in PySCF, 3 runs (22 atoms): 227 to 354 s each on 8 vCPUs (AMD EPYC, Intel Xeon).", "vibrations by B3LYP-D4 in C-PCM water, in PySCF, 5 runs (22 atoms): 371 to 500 s each on 16 vCPUs (AMD EPYC, Intel Xeon).", "search by a learned potential (OrbMol-v2) plus a model of solvation, 3 runs (3 to 10 atoms): 10 to 215 s each on 4 vCPUs (AMD EPYC).", "relaxation of the lowest candidates by B3LYP-D4 in C-PCM water, in PySCF, 5 runs (3 to 12 atoms): 17 to 139 s each on 4 vCPUs (AMD EPYC).", "vibrations by B3LYP-D4 in C-PCM water, in PySCF, 5 runs (3 to 12 atoms): 7 to 170 s each on 4 vCPUs (AMD EPYC).", "def2-TZVPD single points in PySCF, in four functionals in SMD water, and in ωB97M-V also in C-PCM and a vacuum, 10 runs (3 to 22 atoms): 18 to 616 s each on 4 vCPUs (AMD EPYC, Intel Xeon)."]}